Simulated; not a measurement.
{"formula": "Ca2AuZn4Ga3", "space_group": "P-4m2", "property": "orbital make-up of the electronic states", "method": {"name": "r²SCAN, with Löwdin's projections of the states", "program": "our DFT code", "known_error": "In our tests on 61 crystals, our DFT code and VASP agreed within 0.05 eV on a centre and 1 point on a share nine times in ten, but another choice of orbitals often changes a share by 10 to 60% of itself, and typically moves a centre by 0.1 eV, or by 0.3 for an early metal's d and 0.7 for a metal's p."}, "notes": ["Our DFT code projects the states on free atoms' orbitals, made orthogonal by Löwdin's method, and our own script averages over energy, so counts and shares are approximate.", "A shell's centre is the mean energy of the middle 80% of its filled states, over all its element's atoms, and its marks are the means around their 10% and 90% points. Its count includes its share of the bonds, so a formally empty shell has one too.", "In our tests against measurement (in arXiv:1505.05245 and arXiv:2007.11150), r²SCAN put the d states of Zn and Cd 1.6 to 3.2 eV too high.", "Energies are from the Fermi level, and states are counted down to −12 eV, or −17 for Zn 3d, Ga 4s and Ga 4p. A shell may have gaps between its marks, so its centre is a mean and needn't be a level. Weight in a distant band can pull a mark far out, and the centre too.", "Densities of states are of both spins, and are converged to about 5%, except beside narrow peaks and in dips. Those at the Fermi level are averaged over about 0.1 eV, so beside a steep edge they take in its tail.", "The rest of the states lies in shells that aren't named, such as most elements' outer s, or in no orbital, as between the atoms. Most metals' empty p shells aren't projected on, so their neighbours' counts and shares take in part of that weight.", "The empty d shell of Ca is projected on for the shares, and not for the counts.", "The d shell of Ca is wide enough to take in part of the neighbours' states, so its weight at the Fermi level can be too high.", "These states are calculated without spin–orbit coupling, which would split Au 5d."], "values": {"filled_shells": {"Au 5d": {"electrons_per_atom": 9.7, "centre_eV": -4.89, "lower_mark_eV": -6.5, "upper_mark_eV": -3.6}, "Zn 3d": {"electrons_per_atom": 10.0, "centre_eV": -7.52, "lower_mark_eV": -7.9, "upper_mark_eV": -7.1}, "Ga 4s": {"electrons_per_atom": 1.6, "centre_eV": -6.4, "lower_mark_eV": -9.0, "upper_mark_eV": -2.1}, "Ga 4p": {"electrons_per_atom": 3.3, "centre_eV": -2.54, "lower_mark_eV": -6.6, "upper_mark_eV": -0.4}}, "states_at_the_fermi_level_per_eV_per_atom": 0.39, "mean_states_per_eV_per_atom_in_ranges_from_the_fermi_level": {"−1.5 to 0 eV": 0.4, "−0.3 to 0 eV": 0.43, "0 to 0.3 eV": 0.37, "0 to 1.5 eV": 0.29}, "shares_at_the_fermi_level_percent": {"Ga 4p": 46, "Ca 3d": 23, "Ga 4s": 3, "Au 5d": 3, "Zn 3d": 1, "the rest": 24}, "states_at_the_fermi_level_per_eV_per_atom_of_its_element": {"Ca 3d": 0.45, "Au 5d": 0.11, "Zn 3d": 0.014, "Ga 4s": 0.037, "Ga 4p": 0.61}}, "structure": {"cell": {"a": 4.192, "c": 10.827}, "sites": [["Ca", "2g", 0, 0.5, 0.2502], ["Au", "1a", 0, 0, 0], ["Zn", "1c", 0.5, 0.5, 0.5], ["Zn", "1d", 0, 0, 0.5], ["Zn", "2g", 0, 0.5, 0.8604], ["Ga", "1b", 0.5, 0.5, 0], ["Ga", "2g", 0, 0.5, 0.6338]], "relaxed_in": "r²SCAN", "starting_structure": "a calculated one from the Alexandria database"}, "ground_state": {"method": "r²SCAN", "program": "our DFT code", "energy_above_hull_meV_per_atom": 49, "magnetic_order": "none"}, "notes_on_the_results": {"notes": ["Within 1.5 eV of the Fermi level the density of states, per eV and atom and averaged over about 0.1 eV, is highest (0.44) at −0.20 eV. It stays above half of that from −2.63 to +1.28 eV, which reaches beyond those 1.5 eV. Within 1.5 eV of the Fermi level it is lowest (0.16) at +1.45 eV."]}, "run_times": {"this_property": ["Our DFT code, r²SCAN single point with density of states, 2 runs (10 atoms, 324 k-points, 1,536-point k-mesh for the density of states): 23 s each on 16 vCPUs (AMD EPYC).", "Of these, the runs added for the analysis of the shells (methods run: r²SCAN) used 6.1 vCPU-minutes.", "Of these, the runs added for the analysis of the Fermi level (methods run: r²SCAN) used 6.1 vCPU-minutes.", "A calculation may also rest on runs that weren't added for it."]}}